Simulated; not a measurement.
{"formula": "C8H6CaO5", "space_group": "P2_1/c", "property": "spin–orbit splittings at the band edges", "method": {"name": "r²SCAN with spin–orbit coupling", "program": "dft", "known_error": "In our tests on 11 semiconductors with no atom heavier than tellurium, r²SCAN's split-off energies were typically 5% under the measured ones (in Carrier and Wei, arXiv:cond-mat/0403409), while its gaps are usually too narrow, and its spin splittings have had only one test against measurement (Sakano et al., arXiv:1205.3005)."}, "notes": ["The bands, and so the gap, were made self-consistent with spin–orbit coupling, with no atom moved.", "The crystal has an inversion, which with time reversal keeps every level twofold, so no band's spins are split.", "Coordinates of k are in the reciprocal axes of the conventional cell.", "The remaining notes are on the crystal's structure and ground state.", "The gap in r²SCAN+rVV10 is typically 20 to 30% too narrow, by our tests."], "values": {"r²SCAN_gap_without_the_coupling_eV": 3.95, "r²SCAN_gap_with_the_coupling_eV": 3.95, "valence_top_at": "near k = (0.33, 0, 0.33)", "conduction_bottom_at": "near k = (0, 0.33, 0)", "valence_spin_splitting_meV": 0, "valence_spin_splitting_coefficient_α_eV_Å": 0, "conduction_spin_splitting_meV": 0, "conduction_spin_splitting_coefficient_α_eV_Å": 0}, "structure": {"cell": {"a": 11.066, "b": 6.631, "c": 11.756, "beta": 98.19}, "sites": [["Ca", "4e", 0.0589, 0.1179, 0.1945], ["H", "4e", 0.1607, 0.5498, 0.9126], ["H", "4e", 0.1686, 0.1854, 0.4353], ["H", "4e", 0.353, 0.0977, 0.7609], ["H", "4e", 0.4197, 0.5878, 0.4692], ["H", "4e", 0.4073, 0.2012, 0.4408], ["H", "4e", 0.4391, 0.5505, 0.7929], ["C", "4e", 0.1513, 0.6175, 0.1881], ["C", "4e", 0.1855, 0.5955, 0.5108], ["C", "4e", 0.2733, 0.6385, 0.1511], ["C", "4e", 0.292, 0.7145, 0.57], ["C", "4e", 0.3698, 0.5165, 0.1992], ["C", "4e", 0.4068, 0.6941, 0.5364], ["C", "4e", 0.4854, 0.5427, 0.1686], ["C", "4e", 0.5034, 0.6863, 0.0862], ["O", "4e", 0.085, 0.7273, 0.6889], ["O", "4e", 0.1163, 0.0512, 0.7204], ["O", "4e", 0.1148, 0.6917, 0.4365], ["O", "4e", 0.1737, 0.0869, 0.0374], ["O", "4e", 0.1755, 0.081, 0.3782]], "relaxed_in": "r²SCAN+rVV10", "starting_structure": "a measured one from the Crystallography Open Database"}, "ground_state": {"method": "r²SCAN+rVV10", "program": "dft", "energy_above_hull_meV_per_atom": 144, "magnetic_order": "none"}, "notes_on_the_results": {"notes": ["Without the coupling, neither edge is a threefold level that lies clear of the other bands, so no split-off energy is given."]}, "run_times": {"this_property": ["r²SCAN single point, 2 runs (80 atoms): 10 s (12 k-points) and 19 s (54 k-points) on 16 vCPUs (AMD EPYC).", "r²SCAN single point with band energies, 3 runs (80 atoms, 12 k-points): from 17 s (bands at 15 k-points) to 46 s (bands at 60 k-points) on 16 vCPUs (AMD EPYC), summing to 88 s.", "r²SCAN+SOC single point with band energies (80 atoms, 12 k-points, with a search for the band edges over many further k-points): 55 s on 16 vCPUs (AMD EPYC).", "Together these used 46 vCPU-minutes."]}}